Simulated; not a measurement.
{"formula": "Sc2Mg3Al3", "space_group": "Pm", "property": "optical response and colour of a metal", "method": {"name": "r²SCAN", "program": "dft", "known_error": "In our tests on 21 metals, its reflectance near 633 nm missed the measured one by 4 percentage points in the median, but by 19 to 28 in copper, TiN and AuAl₂, and in an earlier test by 38 in VN."}, "notes": ["The spectrum is that of independent particles, without local fields or spin–orbit coupling. The free electrons' damping isn't calculated, but taken as 0.1 eV. The transitions between bands are smeared by 0.1 eV, and their lifetimes, which would smooth peaks and dips, are left out.", "A reflectance is a flat surface's at normal incidence, and the colour is that of its mirror reflection in daylight. They and ε are means over polarisations. The film is free-standing and has that mean ε, and the sunlight is AM1.5G. The sphere is far smaller than the wavelength, and a value for a range is a mean over photon energy. The dip is the lowest clear local minimum from 390 to 750 nm, and its place is only rough.", "The lowest plasmon is taken as the first energy at which ε₁ rises through zero with an ε₂ under 2, or under 5 if that zero is sharp. The strongest peak of energy loss can lie far higher. Over 8 eV ε₁ often grazes zero, so the plasmon can be many eV wide, and another zero could have counted. Its energy hasn't been tested against measurement."], "structure": {"cell": {"a": 5.978, "b": 4.84, "c": 6.096, "beta": 117.8}, "sites": [["Sc", "1a", 0, 0, 0], ["Sc", "1b", 0.3314, 0.5, 0.7031], ["Mg", "1a", 0.4964, 0, 0.5067], ["Mg", "1a", 0.9884, 0, 0.5032], ["Mg", "1b", 0.8267, 0.5, 0.1885], ["Al", "1a", 0.5028, 0, 0.0188], ["Al", "1b", 0.3341, 0.5, 0.2005], ["Al", "1b", 0.8199, 0.5, 0.6767]], "relaxed_in": "r²SCAN", "starting_structure": "a calculated one from the Open Quantum Materials Database"}, "values": {"unscreened_plasma_energy_of_free_electrons_eV": 3.94, "least_unscreened_plasma_energy_over_polarisations_eV": 3.36, "polarisation_of_plasmon_and_onset": "in the direction in which the crystal conducts best", "lowest_plasmon_eV": 13.48, "interband_onset_eV": null, "reflectance_percent": {"450 nm": 55, "550 nm": 57, "633 nm": 59, "650 nm": 60}, "permittivity_at_633_nm": {"ε1": -4.6, "ε2": 22}, "dip_in_reflectance": {"wavelength_nm": 420, "reflectance_percent": 52}, "interband_ε2": {"0.5 eV": 52, "0.75 eV": 35, "1 eV": 35, "1.25 eV": 32, "1.5 eV": 29, "2 eV": 21, "3 eV": 15, "5 eV": 7.5}, "plasmonic_quality_−ε1/ε2_at_633_nm": 0.21, "colour_CIELAB": {"L*": 80, "a*": 1, "b*": 2, "C*": 2}, "sunlight_absorbed_by_an_opaque_piece_percent": 39, "daylight_through_a_10_nm_film_percent": 22, "width_of_hyperbolic_range_eV": 0.0, "absorption_of_a_small_sphere_in_water_um2_per_um3": {"400 to 700 nm": 15, "700 to 1350 nm": 4.7}, "mean_interband_ε2_from_800_to_2500_nm": 35}, "ground_state": {"method": "r²SCAN", "program": "dft", "energy_above_hull_meV_per_atom": 77, "magnetic_order": "none"}, "notes_on_the_results": {"notes": ["The free electrons' plasma energy is 3.94 eV (4.3 along b, 4.1 at 12° from a and 3.4 at 40° from c). The plasmon is given for light polarised in the direction in which the crystal conducts best. With the transitions between bands, the lowest plasmon lies at 13.48 eV, where that polarisation's ε₁ rises through zero and ε₂, with the free electrons' part, is 0.09.", "For light polarised in the direction in which the crystal conducts best, the ε₂ of the transitions between bands is already over 1 at 0.3 eV, the lowest energy that is looked at, so no onset is given. A clear window, in which it stays under 1 just above the plasmon, is looked for only where the plasmon lies under 5 eV.", "At 633 nm, depending on the polarisation, the reflectance runs from 58 to 61%, a contrast of 4 points by the unrounded values.", "The absorption of a small sphere of it in water has no strong, clear peak between 0.5 and 5 eV, but rises to 58 μm² per μm³ by 5 eV. The sphere's plasmon needs ε₁ near −3.5 and a small ε₂.", "From 0.71 eV to 1.45 eV, ε₁ is negative for one polarisation and positive for another. But to count as hyperbolic it has to be larger in size than ε₂ in both, and no such range is 0.05 eV wide. Within that stretch it comes nearest at 0.90 eV, where ε is −8.0 + 29i along b and 9.7 + 37i nearly perpendicular to the ab plane."]}, "run_times": {"this_property": ["r²SCAN single point with independent-particle optics (8 atoms, 360 k-points, 180-point k-mesh for the optics, 88 bands, k·p interpolation between the k-points): 86 s on 4 vCPUs (Intel Xeon)."]}}